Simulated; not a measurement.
{"formula": "LiErIn2Cl6", "space_group": "P2_1/c", "property": "band gap", "method": {"name": "HSE06, without phonons or spin–orbit coupling", "program": "our DFT code"}, "notes": ["Real 4f levels can lie within the gap, and absorb light below it.", "The gap with spin–orbit coupling isn't calculated, since our PAW files with 4f electrons in the core are only scalar-relativistic.", "Spin–orbit coupling, which is left out, may narrow this gap.", "Coordinates of k are in the reciprocal axes of the conventional cell.", "The remaining notes are on the crystal's structure and ground state.", "Er is calculated as trivalent, with its 4f electrons held in the core, so their moment and levels are left out. Its PAW file is pslibrary's, regenerated with an added f projector that was set by agreement with VASP."], "values": {"band_gap_eV": 4.27, "gap_type": "indirect", "valence_top_at": "Γ", "conduction_bottom_at": "zone-boundary point k = (0.5, 0.5, −0.5)", "least_direct_gap_eV": 4.34, "least_direct_gap_at": "zone-boundary point k = (0.5, 0.5, −0.5)", "band_gap_with_spin_orbit_eV": null}, "structure": {"cell": {"a": 7.064, "b": 7.146, "c": 12.387, "beta": 124.63}, "sites": [["Li", "2a", 0, 0, 0], ["Er", "2d", 0.5, 0, 0.5], ["In", "4e", 0.2433, 0.0444, 0.7477], ["Cl", "4e", 0.1751, 0.2076, 0.4737], ["Cl", "4e", 0.2664, 0.7031, 0.4737], ["Cl", "4e", 0.3042, 0.0055, 0.2481]], "relaxed_in": "r²SCAN+rVV10", "starting_structure": "a calculated one from the Alexandria database"}, "ground_state": {"method": "r²SCAN+rVV10", "program": "our DFT code", "energy_above_hull_meV_per_atom": 12, "band_gap_eV": 3.7, "magnetic_order_without_4f_moments": "none"}, "notes_on_the_results": {"on_the_method": {"known_error": "In our tests on ten ionic halides to which it gave 4 to 6 eV, HSE06 was 1.1 to 2.6 eV narrower than the measured band gap."}}, "run_times": {"this_property": ["Our DFT code, HSE06 single point with band energies (20 atoms, 12 k-points, bands at 8 k-points): 5.1 min on 16 vCPUs (Intel Xeon)."]}}